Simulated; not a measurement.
{"formula": "Ni2Cu3Au2", "space_group": "C2/m", "property": "Mössbauer parameters", "of": {"nucleus": "197Au"}, "method": {"name": "r²SCAN", "program": "dft", "known_error": "Those of linear gold(I) were 11 to 38% too small, and those of square-planar gold(III) up to 1.9 mm/s off, most of all where the measured one is near zero. These runs use the DFT code's usual PAW data, as the ground state did."}, "notes": ["The hyperfine field rests on the calculated magnetic order, leaves out its orbital and dipolar parts, which can be as large, and isn't given as a value. It has hardly been tested at this nucleus, and may be several times off.", "Spin–orbit coupling is left out, which can move the gradients at and beside Au. In our tests it moved some heavy elements' by next to nothing, and Bi's in Bi₂Se₃ by over half.", "The gradients are those of the magnetic state, whose order, uneven filling of the orbitals or slight distortion can give a site a gradient or an asymmetry that the structure's symmetry forbids.", "Where the asymmetry is near 1, the signs and Vzz's axis say little.", "The line was fitted to shifts from −1.47 to +2.45 mm/s, so one outside that range may be further off."], "caution": "The crystal's structure or ground state is in some doubt; see the notes after the results.", "structure": {"cell": {"a": 8.378, "b": 3.654, "c": 5.987, "beta": 98.8}, "sites": [["Ni", "4i", 0.1488, 0, 0.4318], ["Cu", "2a", 0, 0, 0], ["Cu", "4i", 0.2898, 0, 0.8529], ["Au", "4i", 0.425, 0, 0.2784]], "relaxed_in": "r²SCAN", "starting_structure": "a calculated one from the Alexandria database"}, "values": {"sites": {"Au": {"isomer_shift_mm_per_s": null, "quadrupole_splitting_mm_per_s": 0.36, "Vzz_1e21_V_per_m2": 2.97, "asymmetry": 0.98, "contact_hyperfine_field_T": null}}}, "ground_state": {"method": "r²SCAN", "program": "dft", "energy_above_hull_meV_per_atom": 65, "magnetic_order": "antiferromagnetic", "kind_of_order_is_decided_in_this_method": false}, "notes_on_the_results": {"notes": ["The parameters are for atoms at rest. Velocities are for the γ ray of 77.3 keV. The splitting has the sign of eQVzz, for the ground level's tabulated quadrupole moment Q of +547 mb (Stone, IAEA, INDC(NDS)-0833, 2021).", "At Au the isomer shift comes out as +2.76 mm/s.", "At Au the asymmetry is so near 1 that the quadrupole splitting and Vzz have no sign.", "At Au the calculation gives a contact hyperfine field of size 22.0 T.", "By Löwdin's projections in the DFT code, Au's d orbitals hold 9.72 electrons, and dxy + dx²−y² − (dxz + dyz)/2 − dz² is +0.01, with z along the axis of Vzz. These counts move charge from anions to cations, so they compare only between sites with like neighbours, and to about 0.03 electron. A positive imbalance makes Vzz more positive, but uneven p orbitals, which aren't counted, often outweigh it.", "The isomer shift is against a source in Pt, from the density at the nucleus by a straight line that is fitted to the measured shifts of 12 sites. It misses those by nearly a fifth of their range, so the shift isn't given as a value.", "The remaining notes are on the crystal's structure and ground state.", "The magnetic order is undecided, since the lowest states are too close to rank with confidence. DFT often gives a metal weak moments that the real one lacks, so this one's may not be real."]}, "run_times": {"this_property": ["r²SCAN single point with electric field gradients (14 atoms, 1,080 k-points, spin-polarised): 3.2 min on 16 vCPUs (Intel Xeon).", "r²SCAN single point with electric field gradients on a coarser k-mesh as a check (14 atoms, 480 k-points, spin-polarised): 3.6 min on 16 vCPUs (Intel Xeon).", "r²SCAN single point (14 atoms, 480 k-points, spin-polarised): 71 s on 16 vCPUs (AMD EPYC).", "Together these used 2.1 vCPU-hours."]}}